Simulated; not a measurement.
{"formula": "W5Ge3", "space_group": "I4/mcm", "property": "surface energy and work function", "of": {"face": "(1 1 0)", "terminations": ["2 Ge, with W2Ge at 1.09 Å beneath it as cut", "W2Ge, with 2 W at 1.03 Å beneath it as cut"]}, "method": {"name": "r²SCAN on a slab", "program": "dft", "known_error": "In our r²SCAN tests, work functions were 0.2 eV too low on average and up to 0.7 (37 faces of 16 crystals), and five elements' mean surface energies within 21% of measurement; compounds' are untested."}, "notes": ["The surface stress is rough: in our test on one face of a metal, it went from 0.8 to 1.9 N/m with the mesh and the thickness.", "The cut breaks 34.5 W–Ge (2.58 to 2.69 Å) and 23.0 W–W (3.31 to 3.36 Å) bonds per nm², for the two new faces together.", "The slab's two sides differ, so its energy and stress are their means, and any pair of numbers is in the order of the terminations.", "The slab is bare and stoichiometric. A learned potential (PET-OMat) chose its cut and starting positions, from which r²SCAN relaxed it, with its middle held. A reconstruction may have been missed, and no other thickness was tried.", "The values leave out spin–orbit coupling."], "caution": "The crystal's structure or ground state is in some doubt; see the notes after the results.", "structure": {"cell": {"a": 9.822, "c": 5.012}, "sites": [["W", "4b", 0, 0.5, 0.25], ["W", "16k", 0.075, 0.2303, 0], ["Ge", "4a", 0, 0, 0.25], ["Ge", "8h", 0.1695, 0.6695, 0]], "relaxed_in": "r²SCAN", "starting_structure": "a calculated one from the Materials Project", "slab": {"atoms": 32, "thickness_A": 13.9, "surface_cell": {"a": 5.01, "b": 7.38, "gamma": 70.2}}}, "values": {"mean_surface_energy_J_per_m2": 1.67, "work_function_eV": [4.7, 4.51], "mean_tensile_surface_stress_averaged_over_directions_N_per_m": 3.9, "outer_atoms_move_out_from_slab_middle_A": [{"Ge": -0.01}, {"W": -0.2, "Ge": 0.3}]}, "ground_state": {"method": "r²SCAN", "program": "dft", "energy_above_hull_meV_per_atom": 225, "magnetic_order": "none"}, "notes_on_the_results": {"notes": ["Another cut of this face gives 1.49 J/m².", "The remaining notes are on the crystal's structure and ground state.", "Learned potentials relaxed some other structures of this formula and put them higher, and DFT didn't calculate them, so one may still be lower."]}, "run_times": {"this_property": ["The learned potential PET-OMat, first guess at the structure, which DFT may not use (16 atoms): 8 s on 4 vCPUs (Intel Xeon).", "The learned potential PET-OMat, screening and relaxations of candidate slabs, 3 runs (at most 112 atoms): from 71 s (1 face) to 3.8 min (12 faces) on 16 vCPUs, summing to 6.6 min.", "r²SCAN relaxation in a fixed cell, 4 runs (cell with vacuum): from 62 s (32 atoms, 64 k-points, 8 steps) to 2.3 min (64 atoms, 20 k-points, 7 steps) on 16 vCPUs (AMD EPYC), summing to 6.2 min.", "r²SCAN single point, 8 runs: from 37 s (16 atoms, 960 k-points) to 2.5 min (32 atoms, 480 k-points) on 16 vCPUs, summing to 11 min.", "Together these used 6.4 vCPU-hours.", "These runs were for 4 cuts of its faces together."]}}